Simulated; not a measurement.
{"formula": "C22H12MnO8", "space_group": "P-1", "property": "magnetic ground state among collinear orders", "method": {"name": "r²SCAN+rVV10", "program": "dft", "known_error": "On insulators without a U in our tests, it told rightly whether a magnet has a net moment or is an antiferromagnet in 124 of 135, missed measured ordered moments by 0.4 μB on average, and gave an order to 9 of 22 that really have none. Its competing phases and elements may have used any of our builds. Put on one zero, their energies agreed within 0.13 meV per atom in nine of ten, but about one magnetic run in fifty ended in another state."}, "notes": ["The moments are spins alone, and a site's is that within a sphere whose radius is about 0.4 of its atom's shortest bond.", "Without a U, the gap in r²SCAN+rVV10 of a compound with moments on an open d shell can be several times too narrow."], "caution": "Some of these results are doubtful; see the notes after them.", "structure": {"cell": {"a": 4.599, "b": 9.6, "c": 9.86, "alpha": 76.11, "beta": 80.51, "gamma": 79.32}, "sites": [["Mn", "1a", 0, 0, 0], ["H", "2i", 0.0697, 0.8255, 0.7488], ["H", "2i", 0.1698, 0.6371, 0.3081], ["H", "2i", 0.2987, 0.5943, 0.8848], ["H", "2i", 0.319, 0.2012, 0.6223], ["H", "2i", 0.4038, 0.4039, 0.4457], ["H", "2i", 0.4856, 0.2357, 1.0117], ["C", "2i", 0.0105, 0.7254, 0.7373], ["C", "2i", 0.0749, 0.4643, 0.7983], ["C", "2i", 0.1183, 0.5347, 0.2975], ["C", "2i", 0.1432, 0.5952, 0.813], ["C", "2i", 0.1985, 0.3259, 0.8856], ["C", "2i", 0.1925, 0.2718, 0.355], ["C", "2i", 0.2475, 0.4042, 0.3744], ["C", "2i", 0.3493, 0.1328, 0.4278], ["C", "2i", 0.4042, 0.1144, 0.5667], ["C", "2i", 0.4269, 0.0273, 0.2086], ["C", "2i", 0.4496, 0.0151, 0.3614], ["O", "2i", 0.1009, 0.2119, 0.8951], ["O", "2i", 0.2387, 0.9661, 0.1776], ["O", "2i", 0.3882, 0.9015, 0.8801], ["O", "2i", 0.4171, 0.3337, 0.9519]], "relaxed_in": "r²SCAN+rVV10", "starting_structure": "a measured one from the Crystallography Open Database"}, "values": {"magnetic_order": "antiferromagnetic", "kind_of_order_is_decided_in_this_method": true, "net_moment_μB_per_formula_unit": 0.0, "site_moments_μB": {"Mn": [4.21, -4.21]}, "list_of_orders": [{"order": "the ground state's order (spins opposed in all of the Mn–Mn pairs at 4.60 Å, all at 9.60 Å and none at 9.86 Å)", "energy_meV_per_magnetic_atom": -6.9}, {"order": "spins opposed in all of the Mn–Mn pairs at 4.60 Å, none at 9.60 Å and none at 9.86 Å", "energy_meV_per_magnetic_atom": -6.9}, {"order": "spins opposed in all of the Mn–Mn pairs at 4.60 Å, all at 9.60 Å and all at 9.86 Å", "energy_meV_per_magnetic_atom": -6.9}, {"order": "spins opposed in all of the Mn–Mn pairs at 4.60 Å, none at 9.60 Å and all at 9.86 Å", "energy_meV_per_magnetic_atom": -6.9}, {"order": "parallel spins", "energy_meV_per_magnetic_atom": 0}]}, "ground_state": {"method": "r²SCAN+rVV10", "program": "dft", "energy_above_hull_meV_per_atom": 188}, "notes_on_the_results": {"notes": ["By their coarse meshes of k-points, the list's energies can be several meV off.", "Its volume ends 9% smaller than in the measured structure from which it began.", "Spins are opposed in all of the Mn–Mn pairs at 4.60 Å. The spins form alternating (110) layers, 4.3 Å apart.", "This is the lowest state found from eight collinear starts. The list's distances and energies, per Mn, are from rougher runs with fewer k-points, on the structure relaxed from parallel spins. With the full k-points, and relaxed only where that promised a gain, this state lies 6.9 meV per Mn below parallel spins. Relaxing this order promised next to no gain, so its structure is the one to which the parallel start relaxed. The list leaves out further states, from 0.0 up.", "Holding a net 1 μB per Mn in place of 5 costs 2.2 eV with no atom moved, so that wasn't relaxed. Holding a net 3 μB per Mn in place of 5 costs 1.8 eV with no atom moved, so that wasn't relaxed."]}}